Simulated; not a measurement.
{"formula": "RbKHg2Br6", "space_group": "R3", "property": "orbital make-up of the electronic states", "method": {"name": "r²SCAN+rVV10, with Löwdin's projections of the states", "program": "our DFT code", "known_error": "In our tests on 61 crystals, our DFT code and VASP agreed within 0.05 eV on a centre and 1 point on a share nine times in ten, but another choice of orbitals often changes a share by 10 to 60% of itself, and typically moves a centre by 0.1 eV, or by 0.3 for an early metal's d and 0.7 for a metal's p."}, "notes": ["Our DFT code projects the states on free atoms' orbitals, made orthogonal by Löwdin's method, and our own script averages over energy, so counts and shares are approximate.", "A shell's centre is the mean energy of the middle 80% of its filled states, over all its element's atoms, and its marks are the means around their 10% and 90% points. Its count includes its share of the bonds, so a formally empty shell has one too.", "Energies are from the valence-band top, and states are counted down to −17 eV. A shell may have gaps between its marks, so its centre is a mean and needn't be a level. Weight in a distant band can pull a mark far out, and the centre too.", "The shares of the highest filled and the lowest empty state are means over any states that are degenerate with them. Those within 0.3 eV can differ, since a flatter band nearby can outweigh that state.", "These states are calculated without spin–orbit coupling, which would split Br 4p, Hg 5d and Rb 4p."], "caution": "Some of these results are doubtful; see the notes after them.", "structure": {"cell": {"a": 7.833, "c": 18.321}, "sites": [["Rb", "3a", 0, 0, 0], ["K", "3a", 0, 0, 0.4871], ["Hg", "3a", 0, 0, 0.2486], ["Hg", "3a", 0, 0, 0.7503], ["Br", "9b", 0.0038, 0.5835, 0.504], ["Br", "9b", 0.0056, 0.4333, 0.0047]], "relaxed_in": "r²SCAN+rVV10", "starting_structure": "a calculated one from the Alexandria database"}, "values": {"filled_shells": {"Rb 4p": {"electrons_per_atom": 6.0, "centre_eV": -9.66, "lower_mark_eV": -9.7, "upper_mark_eV": -9.6}, "K 3p": {"electrons_per_atom": 6.0, "centre_eV": -12.63, "lower_mark_eV": -12.7, "upper_mark_eV": -12.6}, "Hg 5d": {"electrons_per_atom": 10.0, "centre_eV": -5.99, "lower_mark_eV": -6.5, "upper_mark_eV": -4.9}, "Br 4p": {"electrons_per_atom": 5.6, "centre_eV": -1.7, "lower_mark_eV": -4.0, "upper_mark_eV": -0.7}}, "shares_within_0.3_eV_of_the_valence_band_top_percent": {"Br 4p": 85, "Hg 5d": 14, "the rest": 1}, "shares_within_0.3_eV_of_the_conduction_band_bottom_percent": {"Br 4p": 43, "the rest": 57}, "shares_of_the_highest_filled_state_percent": {"Br 4p": 85, "Hg 5d": 14}, "shares_of_the_lowest_empty_state_percent": {"Br 4p": 44, "the rest": 56}}, "ground_state": {"method": "r²SCAN+rVV10", "program": "our DFT code", "energy_above_hull_meV_per_atom": 47, "magnetic_order": "none"}, "notes_on_the_results": {"notes": ["The highest energy at which Rb 4p holds most of the states is −9.64 eV, and the next band begins 3.00 eV above that. The highest energy at which K 3p holds most of the states is −12.59 eV, and the next band begins 2.85 eV above that.", "The rest of the states lies in shells that aren't named, such as most elements' outer s, or in no orbital, as between the atoms. At the conduction-band bottom it is so large that the named shells are a poor description. Most metals' empty p shells aren't projected on, so their neighbours' counts and shares take in part of that weight.", "The remaining notes are on the crystal's structure and ground state.", "The crystal's relaxation moved far from the starting structure.", "In r²SCAN+rVV10, a gap as narrow as this crystal's is often half the real one, or less."]}, "run_times": {"this_property": ["Our DFT code, r²SCAN+rVV10 single point with density of states (10 atoms, 5×5×5 k-mesh, 9×9×9 k-mesh for the density of states): 38 s on 16 vCPUs (Intel Xeon)."]}}